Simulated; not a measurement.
{"formula": "VMn4Al3", "space_group": "P4/mmm", "property": "relaxed structure and formation energy", "method": {"name": "r²SCAN", "program": "dft", "known_error": "On magnetic metals in our tests, it missed measured formation enthalpies by 0.08 eV per atom and volumes by 2% on average. Its competing phases and elements may have used any of our builds. Put on one zero, their energies agreed within 0.13 meV per atom in nine of ten, but about one magnetic run in fifty ended in another state."}, "notes": ["A learned potential took the relaxation's first steps, and DFT finished it. No distortion of lower symmetry was looked for, except any that an order of spins or orbitals brings, so the crystal may be unstable against one.", "The hull is built from a list of measured and predicted phases of these elements, in the same method. Most of those were relaxed by a learned potential and then loosely by DFT, which in a few left the potential's cell as it was.", "In our tests the cohesive energies of 22 transition metals missed by 0.4 eV per atom on average, and a compound carries its elements' errors in proportion.", "The states at the Fermi level are averaged over about 0.1 eV.", "A label such as Mn1 counts that element's sites, in the structure's order.", "The formation energy is relative to bcc V, antiferromagnetic δ-Mn (lower in r²SCAN than its usual form) and fcc Al.", "Our list of phases has no other structure of this formula, so none was compared.", "r²SCAN can give a metal moments that are too large, or that the real one lacks, and can choose the wrong order.", "r²SCAN's large moments on Mn made several metals' volumes over 5% too large in our tests."], "structure": {"cell": {"a": 3.082, "c": 11.82}, "sites": [["V", "1a", 0, 0, 0], ["Mn", "2h", 0.5, 0.5, 0.12], ["Mn", "2h", 0.5, 0.5, 0.3745], ["Al", "1b", 0, 0, 0.5], ["Al", "2g", 0, 0, 0.2474]], "relaxed_in": "r²SCAN", "before_relaxation": {"source": "a calculated one from the Alexandria database", "space_group": "P4/mmm", "cell": {"a": 2.903, "c": 11.931}, "sites": [["V", "1a", 0, 0, 0], ["Mn", "2h", 0.5, 0.5, 0.1155], ["Mn", "2h", 0.5, 0.5, 0.37], ["Al", "1b", 0, 0, 0.5], ["Al", "2g", 0, 0, 0.2397]]}}, "values": {"formation_energy_eV_per_atom": -0.292, "energy_above_hull_meV_per_atom": 50, "cohesive_energy_eV_per_atom": 3.84, "band_gap_eV": 0.0, "states_at_fermi_level_per_eV_per_atom": 0.45, "unenhanced_sommerfeld_coefficient_mJ_per_K2_per_mol_of_atoms": 1.05, "density_g_per_cm3": 5.2, "volume_Å3_per_atom": 14.04, "magnetic_order": "ferrimagnetic", "kind_of_order_is_decided_in_this_method": true, "net_moment_μB_per_formula_unit": 10.97, "dimensions_of_bonding": 3, "is_polar": false, "nearest_neighbours_Å": {"V–Mn": 2.6, "Mn–Al": 2.64}, "neighbours": {"V": "8 Mn at 2.60 Å, 2 Al at 2.92 Å and 4 V at 3.08 Å", "Mn1": "4 V at 2.60 Å, 4 Al at 2.65 Å and 6 Mn (1 at 2.84, 1 at 3.01 and 4 at 3.08 Å)", "Mn2": "8 Al (4 at 2.64 and 4 at 2.65 Å) and 6 Mn (1 at 2.97, 1 at 3.01 and 4 at 3.08 Å)", "Al1": "8 Mn at 2.64 Å and 6 Al (2 at 2.99 and 4 at 3.08 Å)", "Al2": "8 Mn at 2.65 Å, 1 V at 2.92 Å and 5 Al (1 at 2.99 and 4 at 3.08 Å)"}, "lowest_mixture_of_other_formulas": [{"formula": "MnAl", "space_group": "P4/mmm", "share_of_atoms": 0.5, "formation_energy_eV_per_atom": -0.324, "structure_is_from": "the Materials Project"}, {"formula": "Mn2VAl", "space_group": "Fm-3m", "share_of_atoms": 0.5, "formation_energy_eV_per_atom": -0.359, "structure_is_from": "the Materials Project"}], "energy_above_that_mixture_meV_per_atom": 50}, "run_times": {"relaxation_and_ground_state": ["The learned potential PET-OMat, first guess at the structure, which DFT may not use (8 atoms): 10 s on 4 vCPUs (AMD EPYC).", "r²SCAN single point (8 atoms, 98 k-points, spin-polarised): 19 s on 4 vCPUs (AMD EPYC).", "r²SCAN relaxation, 4 runs (spin-polarised): from 7 s (8 atoms, 768 k-points, 4 steps) to 18 s (16 atoms, 196 k-points, 8 steps) on 16 vCPUs (AMD EPYC), summing to 54 s.", "r²SCAN single point, 19 runs (spin-polarised): from 9 s to 27 s (both of those: 8 atoms, 392 k-points, light settings) on 4 vCPUs (AMD EPYC), summing to 5.5 min.", "r²SCAN single point, 13 runs (16 atoms, spin-polarised): from 7 s to 20 s (both of those: 200 k-points, light settings) on 16 vCPUs, summing to 2.6 min.", "r²SCAN single point with band energies (8 atoms, 768 k-points, bands at 196 k-points, spin-polarised): 12 s on 16 vCPUs (AMD EPYC).", "Together these used 83 vCPU-minutes."]}}